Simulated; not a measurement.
{"material": "amorphous SiO₂/largely crystalline HfO₂ with an oxide layer of 75% Mg and 25% Y", "family": "dipole layers between amorphous silica and largely crystalline hafnia", "design": {"dopant": "Mg", "codopant": "Y", "share": 25}, "added_cations_1e14_per_cm2": {"Mg": 5.44, "Y": 1.81}, "method": "Learned potentials made this structure. NEP89 quenched the two films, and PET-MAD relaxed them, and then, with every mass set to 25 u, melted the middle of the stack at 5000 K, held it at 3200 K for 4.5 ps, cooled it to 1400 K in 9 ps and then to 100 K, and relaxed it. r²SCAN at 500 eV (PAW, Γ point, dipole correction) then relaxed it for up to 12 steps, towards 0.12 eV/Å. Atoms tagged 0 stayed where the potentials put them, and those tagged 2 moved as one body. The undoped stacks' and crystalline oxides' values were calculated beforehand in the DFT code, with the same PAW files. A threshold shift is the vacuum step of a blank, which is the same stack with a layer of HfO₂, less this stack's.", "check_against_measurements": "This method missed its check: for six elements, differences between mean shifts were 0.32 V off, where 0.25 was allowed and predicting no change gives 0.44. That supports a large change's direction, and not its size. The other quantities are unchecked. Measured with Y alone, in other stacks: −0.14 V for 0.1 nm of its oxide, and −0.22 V for 0.7 nm (Zheng et al., IEEE Transactions on Electron Devices, 2022).", "limits": "There is no silicon channel, gate metal or fixed charge, and the layer was put at the interface by hand. The potentials have no explicit long-range electrostatics. PET-MAD's energies favour large dipoles more than r²SCAN's do, so it probably exaggerates differences between layers. The slab's free faces can set its gap. The melt's height is fixed by an assumed volume for each oxide, which the added thickness mostly repeats.", "note": "This is one small glass. Its step scatters from glass to glass by 0.6 to 1.2 V, depending on the layer, so only the mean of many is a prediction. A state's shares are as the DFT code divides it among the atoms, and another division would give other shares.", "zero_of_the_shifts": "The blank only adds HfO₂ to HfO₂, which should shift nothing, yet its vacuum step lies 0.26 ± 0.05 V from that of the stack with no layer, for an unknown cause. So the zero of these shifts is unsure by about that much, and those from the blank were mostly more negative than the measured ones.", "threshold_shift_of_all_cells_V": {"mean": -0.3, "standard_error": 0.068, "cells": 128, "mean_from_the_stack_with_no_layer": -0.035}, "r2SCAN": {"vacuum_step_hafnia_less_silica_eV": -0.615, "slab_gap_eV": 4.085, "highest_filled_state_shares": {"Si": 0.01, "O": 0.95, "Hf": 0.03, "Mg": 0.0, "Y": 0.01}, "lowest_empty_state_shares": {"Si": 0.16, "O": 0.62, "Hf": 0.05, "Mg": 0.13, "Y": 0.04}, "threshold_shift_V": -0.803, "largest_force_left_eV_per_angstrom": 0.111, "dopants": {"Mg": {"effective_coordination_number": 3.74, "oxygen_bond_angstrom": 2.02, "share_of_its_oxygens_on_Si": 0.65, "share_of_its_oxygens_on_Hf": 0.41}, "Y": {"effective_coordination_number": 4.55, "oxygen_bond_angstrom": 2.218, "share_of_its_oxygens_on_Si": 0.38, "share_of_its_oxygens_on_Hf": 0.5}}, "Si_O_Si_bridges": 42, "oxygens_on_one_Si": 12, "O_O_bonds": 0}, "structure_from_the_learned_potentials": {"cell_angstrom": [10.5, 10.5, 28.0], "elements": "Si O O Si Si Si Si O O Si Si O Si O O O O O O Si O O Si O O O O Si O Si O Si O O O O O O Si O O O Si O Si O Si Si O Si O Si Si O O Si O O O O O O O Si O Si O O O O O O O O O Hf Hf Hf O O O Hf O Hf O Hf O Hf Hf Hf O O O Hf O O Hf Hf O O Hf Hf O O O Hf O O Hf O O Hf O O O O O Hf Hf O O Hf O O Hf O O Hf Hf O O O O O O O O O O O Hf O O O O Mg O Mg Y Mg Mg O Mg O O O Mg O O Y O", "tags": "00011000001101010111011001100101111101110100111110001101111001001010101012121222221222212211211211212121112211121121212211221222211121121121112211111111111111111", "positions_angstrom": [[0.76, 0.581, 5.767], [4.452, 4.374, 7.933], [8.65, 3.185, 6.656], [3.611, 3.602, 12.057], [9.473, 3.885, 10.402], [4.683, 7.5, 6.466], [5.706, 1.906, 5.86], [0.191, 9.733, 6.474], [2.17, 0.05, 5.114], [8.631, 1.666, 6.067], [6.345, 7.057, 10.484], [2.605, 5.83, 9.154], [9.533, 9.768, 7.616], [7.604, 2.971, 13.69], [4.379, 6.017, 5.854], [1.142, 8.813, 15.48], [1.183, 1.844, 6.692], [3.321, 10.015, 11.639], [8.123, 3.205, 10.97], [6.648, 10.088, 10.543], [5.341, 3.475, 5.595], [5.923, 10.208, 9.082], [8.499, 6.222, 15.132], [3.704, 10.429, 7.37], [3.813, 7.754, 7.822], [6.034, 8.093, 15.468], [9.992, 5.036, 11.613], [9.352, 4.511, 7.26], [2.787, 3.875, 5.956], [0.543, 3.833, 12.219], [4.206, 8.718, 5.476], [9.028, 3.182, 14.544], [10.152, 9.85, 9.09], [7.283, 3.272, 17.189], [9.061, 0.13, 13.584], [6.526, 8.578, 11.051], [7.197, 1.58, 5.317], [4.74, 6.92, 10.204], [3.234, 4.343, 9.034], [7.97, 6.434, 16.686], [8.646, 0.603, 7.309], [3.817, 3.936, 10.479], [1.56, 3.396, 6.904], [2.054, 3.38, 8.449], [3.413, 7.224, 9.314], [0.266, 2.93, 10.86], [2.037, 9.026, 11.444], [4.136, 0.836, 11.261], [2.376, 8.22, 10.078], [7.62, 7.162, 7.615], [9.89, 1.242, 5.074], [4.726, 0.668, 8.4], [5.688, 6.653, 14.746], [3.502, 1.976, 12.191], [8.622, 8.436, 7.612], [9.7, 9.537, 10.617], [7.114, 6.85, 9.083], [3.938, 1.234, 9.685], [4.958, 3.971, 12.861], [9.582, 4.357, 8.856], [0.354, 4.46, 6.625], [9.34, 8.098, 11.088], [4.675, 0.869, 5.14], [4.265, 4.461, 6.309], [8.256, 0.042, 10.767], [3.661, 10.243, 5.744], [2.109, 4.174, 12.497], [8.454, 5.859, 7.031], [1.788, 8.303, 12.841], [5.608, 1.663, 7.476], [5.773, 0.62, 11.502], [6.298, 7.531, 6.728], [2.626, 7.373, 16.996], [6.533, 1.613, 22.924], [7.625, 5.157, 18.964], [5.095, 1.612, 21.398], [5.981, 1.684, 17.46], [10.351, 5.107, 21.394], [6.207, 10.36, 21.111], [8.978, 5.106, 22.862], [3.682, 6.867, 20.919], [10.345, 1.611, 21.395], [5.172, 1.743, 15.551], [5.093, 8.613, 21.404], [3.68, 10.365, 20.916], [7.68, 10.36, 22.496], [8.94, 3.351, 20.911], [3.578, 6.934, 18.749], [7.683, 6.859, 22.496], [7.684, 3.356, 22.494], [4.604, 10.291, 17.195], [10.264, 3.091, 13.426], [3.722, 8.617, 22.876], [0.922, 4.972, 17.372], [4.82, 3.479, 17.425], [8.933, 6.861, 20.912], [3.458, 10.211, 18.892], [8.692, 10.356, 18.72], [1.281, 8.612, 22.923], [10.094, 3.46, 17.331], [2.43, 6.861, 22.501], [8.699, 3.316, 18.777], [6.216, 3.36, 21.103], [10.07, 1.528, 19.099], [10.072, 8.682, 19.21], [3.489, 3.514, 18.848], [0.967, 3.359, 21.103], [6.539, 5.107, 22.924], [0.535, 1.614, 16.947], [4.849, 5.114, 19.312], [10.482, 6.839, 17.406], [2.432, 3.359, 22.497], [2.037, 2.87, 17.65], [2.302, 8.555, 19.155], [0.96, 6.861, 21.11], [4.871, 8.716, 19.239], [0.958, 10.362, 21.11], [8.906, 6.802, 18.698], [2.428, 10.362, 22.5], [8.974, 8.611, 22.866], [5.251, 6.877, 17.6], [6.027, 8.749, 17.33], [3.723, 1.612, 22.872], [3.689, 3.358, 20.915], [6.161, 5.05, 17.566], [6.208, 6.862, 21.112], [1.287, 5.109, 22.923], [10.344, 8.612, 21.396], [5.1, 5.109, 21.399], [9.319, 1.963, 15.552], [8.993, 4.661, 15.13], [10.1, 5.089, 19.29], [8.93, 10.362, 20.909], [7.482, 1.535, 19.007], [4.551, 1.585, 19.167], [6.534, 8.61, 22.926], [1.942, 0.153, 17.664], [7.227, 0.006, 16.957], [1.281, 1.615, 22.925], [7.618, 8.506, 18.587], [0.997, 8.662, 17.491], [9.883, 10.275, 17.01], [3.727, 5.11, 22.868], [8.974, 1.606, 22.869], [1.585, 1.163, 15.228], [3.42, 0.886, 15.879], [1.542, 5.141, 15.573], [8.334, 1.501, 12.315], [0.632, 10.122, 13.896], [8.814, 6.828, 12.405], [8.486, 0.188, 15.464], [7.193, 6.311, 14.044], [5.668, 3.396, 14.685], [2.386, 5.249, 18.756], [0.643, 10.006, 11.372], [7.057, 6.035, 11.478], [6.842, 4.25, 12.16], [5.644, 5.195, 15.565], [9.559, 7.07, 14.28], [2.238, 6.991, 14.756], [4.298, 6.805, 13.995]]}, "structure_after_r2SCAN": {"cell_angstrom": [10.5, 10.5, 28.0], "elements": "Si O O Si Si Si Si O O Si Si O Si O O O O O O Si O O Si O O O O Si O Si O Si O O O O O O Si O O O Si O Si O Si Si O Si O Si Si O O Si O O O O O O O Si O Si O O O O O O O O O Hf Hf Hf O O O Hf O Hf O Hf O Hf Hf Hf O O O Hf O O Hf Hf O O Hf Hf O O O Hf O O Hf O O Hf O O O O O Hf Hf O O Hf O O Hf O O Hf Hf O O O O O O O O O O O Hf O O O O Mg O Mg Y Mg Mg O Mg O O O Mg O O Y O", "tags": "00011000001101010111011001100101111101110100111110001101111001001010101012121222221222212211211211212121112211121121212211221222211121121121112211111111111111111", "positions_angstrom": [[0.76, 0.581, 5.767], [4.452, 4.374, 7.933], [8.65, 3.185, 6.656], [3.569, 3.654, 12.019], [9.447, 3.884, 10.391], [4.683, 7.5, 6.466], [5.706, 1.906, 5.86], [0.191, 9.733, 6.474], [2.17, 0.05, 5.114], [8.631, 1.666, 6.067], [6.297, 7.07, 10.465], [2.569, 5.846, 9.116], [9.533, 9.768, 7.616], [7.528, 3.061, 13.588], [4.379, 6.017, 5.854], [1.132, 8.957, 15.348], [1.183, 1.844, 6.692], [3.294, 10.055, 11.583], [8.078, 3.204, 10.906], [6.619, 10.085, 10.537], [5.341, 3.475, 5.595], [5.891, 10.189, 9.079], [8.427, 6.389, 15.01], [3.704, 10.429, 7.37], [3.813, 7.754, 7.822], [5.945, 8.292, 15.302], [9.946, 5.069, 11.554], [9.352, 4.511, 7.26], [2.787, 3.875, 5.956], [0.498, 3.896, 12.201], [4.206, 8.718, 5.476], [8.924, 3.312, 14.467], [10.154, 9.889, 9.075], [7.173, 3.453, 17.009], [8.974, 0.223, 13.475], [6.492, 8.581, 11.056], [7.197, 1.58, 5.317], [4.696, 6.929, 10.196], [3.218, 4.366, 9.013], [7.876, 6.623, 16.544], [8.646, 0.603, 7.309], [3.809, 3.971, 10.449], [1.56, 3.396, 6.904], [2.054, 3.38, 8.449], [3.377, 7.238, 9.3], [0.226, 2.933, 10.879], [1.997, 9.085, 11.38], [4.12, 0.876, 11.238], [2.342, 8.26, 10.025], [7.62, 7.162, 7.615], [9.89, 1.242, 5.074], [4.726, 0.668, 8.4], [5.626, 6.85, 14.574], [3.48, 2.024, 12.154], [8.622, 8.436, 7.612], [9.671, 9.584, 10.588], [7.079, 6.88, 9.071], [3.946, 1.281, 9.663], [4.907, 4.054, 12.804], [9.582, 4.357, 8.856], [0.354, 4.46, 6.625], [9.329, 8.132, 11.022], [4.675, 0.869, 5.14], [4.265, 4.461, 6.309], [8.216, 0.056, 10.712], [3.661, 10.243, 5.744], [2.071, 4.226, 12.436], [8.454, 5.859, 7.031], [1.714, 8.353, 12.753], [5.608, 1.663, 7.476], [5.756, 0.641, 11.486], [6.298, 7.531, 6.728], [2.517, 7.476, 16.855], [6.416, 1.786, 22.741], [7.522, 5.328, 18.799], [4.978, 1.784, 21.215], [5.885, 1.86, 17.308], [10.233, 5.28, 21.211], [6.09, 10.533, 20.928], [8.861, 5.278, 22.679], [3.564, 7.04, 20.736], [10.228, 1.784, 21.212], [5.098, 1.88, 15.401], [4.976, 8.786, 21.221], [3.562, 10.538, 20.733], [7.563, 10.533, 22.313], [8.822, 3.524, 20.728], [3.482, 7.087, 18.582], [7.566, 7.032, 22.314], [7.567, 3.529, 22.311], [4.477, 10.439, 17.016], [10.218, 3.215, 13.427], [3.605, 8.79, 22.693], [0.831, 5.143, 17.218], [4.71, 3.665, 17.219], [8.816, 7.034, 20.729], [3.352, 10.376, 18.721], [8.587, 10.516, 18.552], [1.164, 8.785, 22.74], [9.997, 3.638, 17.162], [2.313, 7.034, 22.318], [8.594, 3.499, 18.595], [6.099, 3.532, 20.92], [9.968, 1.687, 18.904], [9.968, 8.854, 19.041], [3.391, 3.674, 18.66], [0.85, 3.532, 20.92], [6.422, 5.28, 22.741], [0.426, 1.771, 16.811], [4.751, 5.276, 19.13], [10.375, 7.006, 17.241], [2.315, 3.532, 22.314], [1.938, 3.026, 17.482], [2.209, 8.714, 18.98], [0.842, 7.034, 20.927], [4.77, 8.889, 19.064], [0.84, 10.535, 20.927], [8.804, 6.977, 18.534], [2.311, 10.535, 22.317], [8.857, 8.784, 22.684], [5.152, 7.053, 17.427], [5.916, 8.925, 17.171], [3.606, 1.785, 22.69], [3.571, 3.531, 20.732], [6.056, 5.234, 17.412], [6.091, 7.035, 20.93], [1.17, 5.282, 22.74], [10.227, 8.785, 21.213], [4.982, 5.282, 21.217], [9.185, 2.083, 15.468], [8.842, 4.806, 15.0], [9.996, 5.261, 19.108], [8.813, 10.535, 20.726], [7.385, 1.715, 18.831], [4.459, 1.754, 18.98], [6.417, 8.783, 22.744], [1.816, 0.325, 17.535], [7.116, 0.17, 16.818], [1.164, 1.788, 22.742], [7.515, 8.674, 18.423], [0.903, 8.815, 17.347], [9.784, 10.393, 16.838], [3.61, 5.283, 22.686], [8.856, 1.779, 22.686], [1.473, 1.293, 15.078], [3.32, 1.063, 15.722], [1.441, 5.258, 15.408], [8.212, 1.559, 12.247], [0.547, 10.224, 13.797], [8.756, 6.88, 12.336], [8.38, 0.304, 15.335], [7.148, 6.544, 13.909], [5.587, 3.567, 14.631], [2.291, 5.399, 18.601], [0.61, 10.082, 11.322], [7.025, 6.026, 11.416], [6.769, 4.254, 12.063], [5.587, 5.399, 15.399], [9.533, 7.195, 14.18], [2.189, 7.101, 14.639], [4.242, 6.968, 13.805]]}, "run_times": ["melt and quench of 2 cells with the learned potential PET-MAD, 64 runs (161 atoms): 2,203 to 5,291 s each on 4 vCPUs (AMD EPYC, Intel Xeon).", "r²SCAN relaxation, 128 runs (161 atoms): 107 to 1,640 s each on 16 vCPUs (AMD EPYC, Intel Xeon).", "HSE06 single point, 4 runs (161 atoms): 355 to 599 s each on 16 vCPUs (AMD EPYC)."]}